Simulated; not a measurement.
{"formula": "K2TlRhF6", "space_group": "Fm-3m", "property": "orbital make-up of the electronic states", "method": {"name": "r²SCAN, with Löwdin's projections of the states", "program": "our DFT code", "known_error": "In our tests on 61 crystals, our DFT code and VASP agreed within 0.05 eV on a centre and 1 point on a share nine times in ten, but another choice of orbitals often changes a share by 10 to 60% of itself, and typically moves a centre by 0.1 eV, or by 0.3 for an early metal's d and 0.7 for a metal's p."}, "notes": ["Our DFT code projects the states on free atoms' orbitals, made orthogonal by Löwdin's method, and our own script averages over energy, so counts and shares are approximate.", "A shell's centre is the mean energy of the middle 80% of its filled states, over all its element's atoms, and its marks are the means around their 10% and 90% points. Its count includes its share of the bonds, so a formally empty shell has one too.", "What a shell has below the lowest energy that is counted, as in the 2s bands of N, O and F, is left out, so its count can be short.", "Energies are from the valence-band top, and states are counted down to −12 eV, or −17 for K 3p and Tl 6s. A shell may have gaps between its marks, so its centre is a mean and needn't be a level. Weight in a distant band can pull a mark far out, and the centre too.", "The shares of the highest filled and the lowest empty state are means over any states that are degenerate with them. Those within 0.3 eV can differ, since a flatter band nearby can outweigh that state.", "The rest of the states lies in shells that aren't named, such as most elements' outer s, or in no orbital, as between the atoms. Most metals' empty p shells aren't projected on, so their neighbours' counts and shares take in part of that weight.", "These states are calculated without spin–orbit coupling, which would split Tl 6p.", "The remaining notes are on the crystal's structure and ground state.", "In our tests on compounds of Rh, Ir, Pd, Pt or Au with oxygen or a halogen, the gap in r²SCAN was typically 30 to 50% narrower than HSE06's, which may itself be too wide.", "With spin–orbit coupling a gap in r²SCAN is usually too narrow, so it needn't be nearer the real one than the gap without."], "structure": {"cell": {"a": 9.032}, "sites": [["K", "8c", 0.25, 0.25, 0.25], ["Tl", "4a", 0, 0, 0], ["Rh", "4b", 0.5, 0.5, 0.5], ["F", "24e", 0.2806, 0, 0]], "relaxed_in": "r²SCAN", "starting_structure": "a calculated one from the Materials Project"}, "values": {"filled_shells": {"K 3p": {"electrons_per_atom": 6.0, "centre_eV": -13.32, "lower_mark_eV": -13.4, "upper_mark_eV": -13.3}, "Tl 6s": {"electrons_per_atom": 1.8, "centre_eV": -2.77, "lower_mark_eV": -6.8, "upper_mark_eV": -1.0}, "Tl 6p": {"electrons_per_atom": 0.4, "centre_eV": -4.92, "lower_mark_eV": -6.1, "upper_mark_eV": -2.5}, "Rh 4d": {"electrons_per_atom": 7.1, "centre_eV": -1.65, "lower_mark_eV": -5.8, "upper_mark_eV": 0.0}, "F 2p": {"electrons_per_atom": 5.6, "centre_eV": -4.24, "lower_mark_eV": -5.8, "upper_mark_eV": -2.8}}, "shares_within_0.3_eV_of_the_valence_band_top_percent": {"Rh 4d": 76, "F 2p": 22, "the rest": 2}, "shares_within_0.3_eV_of_the_conduction_band_bottom_percent": {"Rh 4d": 63, "F 2p": 22, "Tl 6p": 9, "the rest": 6}, "shares_of_the_highest_filled_state_percent": {"Rh 4d": 75, "F 2p": 24, "the rest": 1}, "shares_of_the_lowest_empty_state_percent": {"Rh 4d": 64, "F 2p": 19, "Tl 6p": 11, "the rest": 6}}, "ground_state": {"method": "r²SCAN", "program": "our DFT code", "energy_above_hull_meV_per_atom": 74, "magnetic_order": "none"}, "notes_on_the_results": {"notes": ["The highest energy at which K 3p holds most of the states is −13.28 eV, and the next band begins 3.25 eV above that."]}, "run_times": {"this_property": ["Our DFT code, r²SCAN single point with density of states (10 atoms, 5×5×5 k-mesh, 11×11×11 k-mesh for the density of states): 6 s on 16 vCPUs (Intel Xeon)."]}}